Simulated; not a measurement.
{"formula": "Ca2ZnPN", "space_group": "P2_1/m", "property": "elastic stiffness", "method": {"name": "r²SCAN, from the stresses under strains of about 1% with the atoms relaxed, at 0 K", "program": "dft", "known_error": "In our tests of r²SCAN on semiconductors and insulators without moments, the bulk modulus was typically 6% from the measured one (167 crystals), and the shear modulus 4%, mostly too high (57)."}, "notes": ["The constants are the independent ones, in Voigt's notation, with x along a and y in the plane of a and b.", "The first three moduli are a polycrystal's, as Hill's means of Reuss's and Voigt's bounds, and they give the sound speeds and the Debye temperature. The hydrostatic bulk modulus is a single crystal's, in the limit of zero pressure. The minimum conductivity is Cahill's estimate of what vibrations alone would carry in the same solid fully disordered, at high temperature, and isn't the crystal's.", "An elastically stable crystal can still have unstable vibrations.", "The remaining notes are on the crystal's structure and ground state.", "The gap in r²SCAN is typically 20 to 30% too narrow, by our tests."], "structure": {"cell": {"a": 6.582, "b": 3.768, "c": 7.902, "beta": 107.37}, "sites": [["Ca", "2e", 0.1739, 0.25, 0.3755], ["Ca", "2e", 0.194, 0.25, 0.9657], ["Zn", "2e", 0.5264, 0.25, 0.7457], ["P", "2e", 0.6902, 0.25, 0.3029], ["N", "2e", 0.8301, 0.25, 0.8271]], "relaxed_in": "r²SCAN", "starting_structure": "a calculated one from the Alexandria database"}, "values": {"bulk_modulus_GPa": 69.7, "shear_modulus_GPa": 43.8, "young_modulus_GPa": 109, "poisson_ratio": 0.24, "elastically_stable": true, "elastic_constants_GPa": {"C11": 126, "C12": 46.0, "C13": 41.1, "C22": 179, "C23": 27.5, "C33": 110, "C44": 38.3, "C55": 36.3, "C66": 51.3, "C15": 6.8, "C25": 4.9, "C35": 8.6, "C46": 7.0}, "density_g_per_cm3": 3.38, "hydrostatic_bulk_modulus_GPa": 67.7, "bulk_modulus_bounds_GPa": [67.7, 71.7], "shear_modulus_bounds_GPa": [42.4, 45.3], "universal_anisotropy_index": 0.4, "bulk_over_shear_modulus": 1.59, "young_moduli_along_x_y_z_GPa": [104, 161, 95.0], "linear_compressibilities_along_x_y_z_per_TPa": [4.63, 3.44, 6.7], "longitudinal_sound_speed_km_per_s": 6.15, "transverse_sound_speed_km_per_s": 3.6, "mean_sound_speed_km_per_s": 3.99, "debye_temperature_K": 448, "minimum_lattice_thermal_conductivity_W_per_m_K": 1.1}, "ground_state": {"method": "r²SCAN", "program": "dft", "energy_above_hull_meV_per_atom": 16, "magnetic_order": "none"}, "run_times": {"this_property": ["r²SCAN relaxation in a fixed cell for the elastic constants, 9 runs (10 atoms, 96 k-points): from 5 s to 33 s (both of those: 4 steps) on 16 vCPUs, summing to 99 s."]}}